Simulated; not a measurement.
{"formula": "RbTcF6", "space_group": "R-3m", "property": "band gap", "method": {"name": "HSE06, without phonons or spin–orbit coupling", "program": "dft", "known_error": "In our one test on a magnet of a 4d or 5d metal HSE06's gap was about 2 eV wider than the measured one, and in 44 magnetic insulators of 3d metals it missed by 0.7 eV on average."}, "notes": ["Coordinates of k are in the reciprocal axes of the conventional cell.", "The remaining notes are on the crystal's structure and ground state.", "r²SCAN can choose the wrong magnetic order, or give one to a crystal that really has none."], "caution": "The crystal's structure or ground state is in some doubt; see the notes after the results.", "structure": {"cell": {"a": 7.72, "c": 7.607}, "sites": [["Rb", "3a", 0, 0, 0], ["Tc", "3b", 0, 0, 0.5], ["F", "18h", 0.1136, 0.8864, 0.6451]], "relaxed_in": "r²SCAN", "starting_structure": "a calculated one from the Alexandria database"}, "values": {"band_gap_eV": 2.0, "gap_type": "direct", "valence_top_at": "zone-boundary point k = (0.5, 0.5, 0)", "conduction_bottom_at": "zone-boundary point k = (0.5, 0.5, 0)", "least_direct_gap_eV": 2.0}, "ground_state": {"method": "r²SCAN", "program": "dft", "energy_above_hull_meV_per_atom": 0, "band_gap_eV": 0.34, "magnetic_order": "ferromagnetic", "kind_of_order_is_decided_in_this_method": false}, "notes_on_the_results": {"notes": ["Both edges belong to the majority spin.", "The remaining notes are on the crystal's structure and ground state.", "The magnetic order is undecided, since the lowest states are too close to rank with confidence.", "A distortion to a lower symmetry strains the crystal by up to 2.4% and shifts atoms by up to 0.03 Å, which is averaged out in the structure that is given."]}, "run_times": {"this_property": ["HSE06 single point with band energies (8 atoms, 54 k-points, bands at 5 k-points, spin-polarised): 33 s on 16 vCPUs (Intel Xeon)."]}}